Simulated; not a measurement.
{"defect": "a vacancy of Ga", "place": "3.6 Å into the GaN from interface 1, the Ga face, (0001), of GaN under Al₀.₂₅Ga₀.₇₅N", "stack": "Al₀.₂₅Ga₀.₇₅N on GaN(0001)", "series": ["the Ga vacancy in a stack of Al₀.₂₅Ga₀.₇₅N on GaN(0001), by its depth at interface 1, the Ga face, (0001), of GaN under Al₀.₂₅Ga₀.₇₅N"], "model": "The clean cell has 320 atoms and is 12.7 × 11.0 Å in the plane. It repeats 13 Å of GaN and 13 Å of Al₀.₂₅Ga₀.₇₅N, with no vacuum. The cell is a coherent (0001) superlattice of 13 Å of GaN and 13 Å of Al₀.₂₅Ga₀.₇₅N, with GaN's r²SCAN lattice constant in the plane (a = 3.184 Å). The Al₀.₂₅Ga₀.₇₅N is stretched by 0.7%. An alloy is ordered, so that each site's four neighbours have their sublattice's mean composition, and its band edges differ somewhat from a random one's. The stack has no carriers to screen its interfaces' polarisation charges, so each layer has a field, and there is no electron gas. It was built from the ideal lattices, and r²SCAN relaxed its atoms and its period.", "method": "Plane-wave PAW DFT in our DFT code, with waves that fade out about a cutoff of 510 eV and end at 561, the one k-point (¼, ¼, ¼) and 0.01 eV of Gaussian smearing. The meta-GGA r²SCAN and the screened hybrid HSE06 each relaxed all the atoms, at a fixed lattice. The learned potential PET-MAD, which knows no charge, relaxed 86 starts near this site and proposed 32 forms. Rough neutral single points, and then the relaxed states' orbitals, suggested which charges could be stable with the Fermi level between about -0.2 and 3.5 eV on HSE06's scale below. No charge past ±4 was tried, nor past ±2 in a cell that differs from the clean one only by an O atom or an added H. r²SCAN relaxed the likeliest forms, and some that were built by rule, with the charge +4, +3, +2, +1, 0, −1, −2 or −3. In each charge that it held, it also relaxed any new form among the lowest two that another learned potential found from those forms and 32 or more distortions. That search had two rounds, whose starts and forms are counted together, repeats included. The second had more and other distortions, and handed up to twice as many forms to r²SCAN. HSE06 relaxed the lowest of them and further starts, with the charge +4, +3, +2, +1, 0, −1, −2 or −3. Each charge's lowest state was then solved again, in every functional, with a free spin and a search for lower electronic states. A charge counts only if it stays at the defect. Its periodic images are removed by this study's own solution of Komsa and Pasquarello's model, with a Gaussian charge and a fitted dipole between layers of calculated permittivity, lined up at the far atoms. As a check, HSE06 relaxed each state again in a cell of twice the area, without that search. A layer's band edges are calculated apart, in the same functional on a k-mesh, and lined up by the potential at its inner atoms. They are the bulk material's, and lack a thin layer's confinement, though a monolayer's are those of the lone sheet. A crystal's have r²SCAN's shift from spin–orbit coupling, which nothing else has, and a glass's lie in the tails of its bands. No energy has vibrations or temperature.", "known_errors": "Against 10 measured levels of dangling bonds at Si and SiC under SiO₂, HSE06 was 0.58 eV off on average (28% of the gap). That failed our check, as it did no better between like cases than predicting no change. On Si its +1/0 levels were on average 0.31 eV too low (28%), and its 0/−1 levels 0.13 eV too high (12%). On SiC those of a C adatom over a second-layer C, which may not be the measured centre, were 2.01 eV too high (62%). Against 46 measured levels of main-group defects in bulk crystals, placed in the middle of such stacks' channels, HSE06 gave a value for 43, and was 0.13 eV off on average (7% of the gap). That missed our marks, but beat predicting no change between like cases. Against 24 measured levels of transition metals placed likewise, HSE06 was 0.18 eV off on average (13% of the gap). That passed our check. Against 7 measured valence offsets of heterojunctions, HSE06 was 0.12 eV off on average (23% of their size). That missed our marks, but beat predicting no change between like cases. HSE06's isotropic hyperfine couplings were a median of 22% from 9 measured ones. That missed our marks, but beat predicting no change between like cases. A 4×4 k-mesh moved r²SCAN's formation energies of seven defects by up to 0.03 eV (about 1%) in a stack on Si that is 12 Å wide, and a Si vacancy's by 0.18 eV (about 5%) in one of 11 Å. The search for forms had one round unless the method says two, and it can miss a lower one, above all in a glass. After one round, a harder search put some charge over 0.1 eV lower in r²SCAN in 18 of 70 random defects, by 0.55 eV on average (19% of those formation energies) and up to 1.3. After two, a third round did so in 8 of 50 others, by 0.47 eV on average (23% of those formation energies) and up to 1.0. A state with fewer than two unpaired electrons had our DFT code's light search for lower electronic states, and its standard one lowered none of 180 such states. In 139 defects, VASP's r²SCAN levels on the same structures differed by 0.02 eV on average (0.8% of the first layer's HSE06 gap).", "notes": ["In HSE06's charge +4, +3 and +2 a neighbouring N has moved into the vacant site and left its own, which makes another defect. So a level between such a charge and another joins two different defects.", "In HSE06 these atoms have left their sites in the clean stack, by up to 3.0 Å: in charge +4, N99. The energies and levels of such a charge include that rearrangement.", "In charge +4 the atoms ended in different forms in HSE06 and r²SCAN, so part of their difference is one of structure.", "HSE06's charge +1 has opposed spins, and is a broken-symmetry state."], "conventions": "Edges, levels and orbitals count from each functional's own valence edge of GaN, where that layer comes nearest to the defect. A formation energy has the Fermi level there, and exchanges atoms with α-Ga. A solid element has its r²SCAN structure, a dense k-mesh, and no spin unless it's Cr, Mn, Fe, Co or Ni. A hybrid's energy for a metal is a doubtful zero, as the program often warned there of an unstable state, and its search lowered Co and Ni by 0.1 to 0.3 eV an atom. Atoms keep their numbers in the clean stack. The near atoms' places count from the defect's centre, with z across the layers. Each is at its periodic image nearest that, so a bond may cross the cell's edge. An IAO charge is an atom's charge in our DFT code's intrinsic atomic orbitals. A distortion includes any shift of whole layers against each other, which so small a cell can exaggerate.", "the_site_in_the_clean_stack_in_HSE06": {"atoms": [{"atom": "Ga127", "bonds_angstrom": ["N 1.944", "N 1.945", "N 1.946", "N 1.957"], "bond_angles_degrees": [109.1, 109.1, 109.1, 109.8, 109.8, 109.9], "iao_charge": 0.85}], "distances_between_its_neighbours_angstrom": [3.18, 3.18, 3.18, 3.18, 3.18, 3.18]}, "band_edges_eV": {"HSE06": {"GaN": {"valence": 0.0, "conduction": 3.21}, "Al₀.₂₅Ga₀.₇₅N": {"valence": -0.25, "conduction": 3.47}}, "HISS": {"GaN": {"valence": 0.0, "conduction": 4.06}, "Al₀.₂₅Ga₀.₇₅N": {"valence": -0.28, "conduction": 4.32}}, "TASK": {"GaN": {"valence": 0.0, "conduction": 3.11}, "Al₀.₂₅Ga₀.₇₅N": {"valence": -0.26, "conduction": 3.42}}, "r²SCAN": {"GaN": {"valence": 0.0, "conduction": 2.36}, "Al₀.₂₅Ga₀.₇₅N": {"valence": -0.24, "conduction": 2.65}}, "G₀W₀ from HSE06, in the bulk crystal, on HSE06's scale, with no like correction to the defect's levels": {"known_error": "G₀W₀'s edges aren't shown to be better than the hybrids'. It has no vertex terms or vibrations, its gap of Si is 1.41 eV, or 26% over the 1.12 measured at room temperature, and a start from r²SCAN made seven crystals' gaps 6 to 15% narrower.", "GaN": {"valence": -0.8, "conduction": 3.11}, "Al₀.₂₅Ga₀.₇₅N": {"valence": -1.08, "conduction": 3.4}}}, "lowest held charges as the Fermi level rises through the gap of GaN": {"HSE06": ["+4", "+3", "0", "−1", "−2", "−3"], "HISS": ["+4", "+3", "+1", "0", "−1", "−2", "−3"], "TASK": ["+3", "0", "−1", "−2", "−3"], "r²SCAN": ["+3", "0", "−1", "−2", "−3"]}, "charge_transition_levels": [{"charges": "+4/+3", "eV": {"HSE06": 0.15, "HISS": 0.35, "TASK": -0.62, "r²SCAN": -0.42}, "against GaN": {"in the gap": ["HSE06", "HISS"], "under the valence edge": ["TASK", "r²SCAN"]}, "in_HSE06": {"both_charges_can_be_the_lowest": true, "mass_weighted_distortion_angstrom_root_u": 6.4, "note": "The two charges differ in their bonds, so the distortion and any relaxation energy include that rebonding, which may have a barrier.", "from the edges of GaN, eV": {"over_valence": 0.15, "under_conduction": 3.06}, "from the edges of Al₀.₂₅Ga₀.₇₅N, eV": {"over_valence": 0.4, "under_conduction": 3.32}, "at the fixed atoms of charge +4": {"vertical_level_eV": 1.23, "relaxation_energy_eV": 1.08}, "at the fixed atoms of charge +3": {"vertical_level_eV": -0.48}, "eV in a cell of twice the area": 0.2}}, {"charges": "+3/+2", "eV": {"HSE06": 0.93, "HISS": 1.57, "TASK": 0.66, "r²SCAN": 0.38}, "against GaN": {"in the gap": ["HSE06", "HISS", "TASK", "r²SCAN"]}, "in_HSE06": {"both_charges_can_be_the_lowest": false, "mass_weighted_distortion_angstrom_root_u": 14.3, "note": "The two charges differ in their bonds, so the distortion and any relaxation energy include that rebonding, which may have a barrier.", "from the edges of GaN, eV": {"over_valence": 0.93, "under_conduction": 2.28}, "from the edges of Al₀.₂₅Ga₀.₇₅N, eV": {"over_valence": 1.18, "under_conduction": 2.54}, "at the fixed atoms of charge +3": {"vertical_level_eV": 2.08, "relaxation_energy_eV": 1.15}, "at the fixed atoms of charge +2": {"vertical_level_eV": -0.22, "relaxation_energy_eV": 1.15}, "eV in a cell of twice the area": 0.82}}, {"charges": "+3/0", "eV": {"HSE06": 0.86, "HISS": 1.07, "TASK": 0.13, "r²SCAN": 0.13}, "against GaN": {"in the gap": ["HSE06", "HISS", "TASK", "r²SCAN"]}, "in_HSE06": {"both_charges_can_be_the_lowest": true, "mass_weighted_distortion_angstrom_root_u": 11.7, "note": "The two charges differ in their bonds, so the distortion and any relaxation energy include that rebonding, which may have a barrier.", "from the edges of GaN, eV": {"over_valence": 0.86, "under_conduction": 2.35}, "from the edges of Al₀.₂₅Ga₀.₇₅N, eV": {"over_valence": 1.11, "under_conduction": 2.6}, "eV in a cell of twice the area": 0.82}}, {"charges": "+2/+1", "eV": {"HSE06": 0.95, "HISS": 0.32, "TASK": -0.34, "r²SCAN": -0.05}, "against GaN": {"in the gap": ["HSE06", "HISS"], "under the valence edge": ["TASK", "r²SCAN"]}, "in_HSE06": {"both_charges_can_be_the_lowest": false, "mass_weighted_distortion_angstrom_root_u": 12.0, "note": "The two charges differ in their bonds, so the distortion and any relaxation energy include that rebonding, which may have a barrier.", "from the edges of GaN, eV": {"over_valence": 0.95, "under_conduction": 2.26}, "from the edges of Al₀.₂₅Ga₀.₇₅N, eV": {"over_valence": 1.19, "under_conduction": 2.52}, "at the fixed atoms of charge +2": {"vertical_level_eV": 1.99, "relaxation_energy_eV": 1.05}, "eV in a cell of twice the area": 0.91}}, {"charges": "+1/0", "eV": {"HSE06": 0.72, "HISS": 1.32, "TASK": 0.07, "r²SCAN": 0.06}, "against GaN": {"in the gap": ["HSE06", "HISS", "TASK", "r²SCAN"]}, "in_HSE06": {"both_charges_can_be_the_lowest": false, "mass_weighted_distortion_angstrom_root_u": 1.8, "from the edges of GaN, eV": {"over_valence": 0.72, "under_conduction": 2.49}, "from the edges of Al₀.₂₅Ga₀.₇₅N, eV": {"over_valence": 0.96, "under_conduction": 2.75}, "at the fixed atoms of charge +1": {"vertical_level_eV": 1.07, "relaxation_energy_eV": 0.35}, "at the fixed atoms of charge 0": {"vertical_level_eV": 0.29, "relaxation_energy_eV": 0.43}, "eV in a cell of twice the area": 0.72}}, {"charges": "0/−1", "eV": {"HSE06": 1.39, "HISS": 1.77, "TASK": 0.89, "r²SCAN": 0.95}, "against GaN": {"in the gap": ["HSE06", "HISS", "TASK", "r²SCAN"]}, "in_HSE06": {"both_charges_can_be_the_lowest": true, "mass_weighted_distortion_angstrom_root_u": 1.7, "from the edges of GaN, eV": {"over_valence": 1.39, "under_conduction": 1.82}, "from the edges of Al₀.₂₅Ga₀.₇₅N, eV": {"over_valence": 1.64, "under_conduction": 2.08}, "at the fixed atoms of charge 0": {"vertical_level_eV": 1.83, "relaxation_energy_eV": 0.44}, "at the fixed atoms of charge −1": {"vertical_level_eV": 0.92, "relaxation_energy_eV": 0.47}, "eV in a cell of twice the area": 1.42}}, {"charges": "−1/−2", "eV": {"HSE06": 1.81, "HISS": 2.27, "TASK": 1.31, "r²SCAN": 1.34}, "against GaN": {"in the gap": ["HSE06", "HISS", "TASK", "r²SCAN"]}, "in_HSE06": {"both_charges_can_be_the_lowest": true, "mass_weighted_distortion_angstrom_root_u": 1.8, "from the edges of GaN, eV": {"over_valence": 1.81, "under_conduction": 1.4}, "from the edges of Al₀.₂₅Ga₀.₇₅N, eV": {"over_valence": 2.06, "under_conduction": 1.65}, "at the fixed atoms of charge −1": {"vertical_level_eV": 2.41, "relaxation_energy_eV": 0.6}, "at the fixed atoms of charge −2": {"vertical_level_eV": 1.28, "relaxation_energy_eV": 0.54}, "eV in a cell of twice the area": 1.83}}, {"charges": "−2/−3", "eV": {"HSE06": 2.22, "HISS": 2.7, "TASK": 1.73, "r²SCAN": 1.74}, "against GaN": {"in the gap": ["HSE06", "HISS", "TASK", "r²SCAN"]}, "in_HSE06": {"both_charges_can_be_the_lowest": true, "mass_weighted_distortion_angstrom_root_u": 1.8, "from the edges of GaN, eV": {"over_valence": 2.22, "under_conduction": 0.99}, "from the edges of Al₀.₂₅Ga₀.₇₅N, eV": {"over_valence": 2.46, "under_conduction": 1.25}, "at the fixed atoms of charge −2": {"vertical_level_eV": 2.91, "relaxation_energy_eV": 0.69}, "at the fixed atoms of charge −3": {"vertical_level_eV": 1.69, "relaxation_energy_eV": 0.53}, "eV in a cell of twice the area": 2.21}}], "U = E(q+1) + E(q−1) − 2E(q), in eV, by q": {"+3": {"HSE06": 0.78, "HISS": 1.22, "TASK": 1.27, "r²SCAN": 0.8}, "+2": {"HSE06": 0.02, "HISS": -1.25, "TASK": -1.0, "r²SCAN": -0.43}, "+1": {"HSE06": -0.23, "HISS": 1.0, "TASK": 0.41, "r²SCAN": 0.11}, "0": {"HSE06": 0.67, "HISS": 0.45, "TASK": 0.81, "r²SCAN": 0.89}, "−1": {"HSE06": 0.42, "HISS": 0.5, "TASK": 0.42, "r²SCAN": 0.39}, "−2": {"HSE06": 0.4, "HISS": 0.42, "TASK": 0.43, "r²SCAN": 0.41}}, "charge_states": [{"charge": "+4", "formation_energy_eV": {"HSE06": 5.11, "HISS": 4.45, "r²SCAN": 7.48}, "in_HSE06": {"net_spin_moment_mu_B": 1, "atoms": [{"atom": "N101", "bonds_angstrom": {"N108": 1.433, "Ga121": 2.079, "Ga113": 2.131, "Ga85": 2.17}, "bond_angles_degrees": [97.0, 101.4, 102.2, 108.1, 121.8, 123.0], "iao_charge": -0.53, "iao_charge_in_the_clean_stack": -0.85}, {"atom": "N108", "bonds_angstrom": {"N99": 1.431, "N143": 1.432, "N101": 1.433}, "bond_angles_degrees": [118.0, 118.2, 118.2], "iao_charge": 0.26, "iao_charge_in_the_clean_stack": -0.85}, {"atom": "N99", "bonds_angstrom": {"N108": 1.431, "Ga120": 2.068, "Ga116": 2.154, "Ga92": 2.169}, "bond_angles_degrees": [96.8, 101.3, 101.7, 107.7, 122.5, 123.2], "iao_charge": -0.53, "iao_charge_in_the_clean_stack": -0.85}, {"atom": "N143", "bonds_angstrom": {"N108": 1.432, "Ga149": 2.083, "Ga156": 2.087, "Ga147": 2.199}, "bond_angles_degrees": [98.9, 99.1, 102.6, 113.6, 113.7, 125.6], "iao_charge": -0.53, "iao_charge_in_the_clean_stack": -0.85}, {"atom": "Ga83", "bonds_angstrom": {"N71": 1.862, "N75": 1.862, "N79": 1.865}, "bond_angles_degrees": [119.1, 119.1, 121.1], "iao_charge": 0.9, "iao_charge_in_the_clean_stack": 0.85}, {"atom": "Ga92", "bonds_angstrom": {"N79": 1.902, "N72": 1.918, "N68": 1.926, "N99": 2.169}, "bond_angles_degrees": [102.8, 109.0, 109.4, 110.1, 111.8, 113.7], "iao_charge": 0.87, "iao_charge_in_the_clean_stack": 0.85}, {"atom": "Ga119", "bonds_angstrom": {"N107": 1.857, "N109": 1.858, "N135": 1.866}, "bond_angles_degrees": [115.9, 119.2, 120.4], "iao_charge": 0.91, "iao_charge_in_the_clean_stack": 0.85}, {"atom": "Ga123", "bonds_angstrom": {"N103": 1.856, "N112": 1.858, "N139": 1.864}, "bond_angles_degrees": [116.3, 119.2, 119.4], "iao_charge": 0.9, "iao_charge_in_the_clean_stack": 0.85}], "distances_across_the_defect_angstrom": {"N108–N99": 1.43, "N108–N143": 1.43, "N101–N108": 1.43, "N101–N99": 2.45, "N99–N143": 2.46, "N101–N143": 2.46}, "new_bonds_angstrom": {"Ga92–N99": 2.17, "N99–N108": 1.43, "N99–Ga116": 2.15, "N99–Ga120": 2.07, "N101–N108": 1.43, "N108–N143": 1.43}, "broken_bonds_angstrom": {"Ga83–N99": 4.03, "Ga92–N108": 3.19, "N99–Ga119": 4.99, "N99–Ga123": 3.93, "N108–Ga116": 3.16, "N108–Ga120": 2.85}, "largest_move_of_a_host_atom_angstrom": {"within 5 Å": 2.95, "beyond": 0.12}, "hirshfeld_spins": {"N108": 0.41, "N99": 0.11, "N101": 0.11, "N143": 0.11}, "hyperfine_couplings_MHz": [{"atom": "N108", "isotope": "N-14", "isotropic": 62.2, "principal_values": [32.5, 32.5, 121.6]}, {"atom": "Ga120", "isotope": "Ga-69", "isotropic": 68.7, "principal_values": [55.5, 56.6, 94.1]}, {"atom": "Ga121", "isotope": "Ga-69", "isotropic": 63.9, "principal_values": [51.1, 52.1, 88.6]}, {"atom": "N99", "isotope": "N-14", "isotropic": 6.4, "principal_values": [-0.3, 0.4, 19.0]}], "localised_orbitals": [{"eV": 1.08, "spin": "down", "filling": 0.0, "share_on_the_near_atoms": 0.81, "largest_shares": {"N108": 0.32, "N99": 0.09, "N143": 0.09, "N101": 0.09}}, {"eV": 1.67, "spin": "up", "filling": 0.0, "share_on_the_near_atoms": 0.57, "largest_shares": {"Ga123": 0.2, "Ga119": 0.19, "Ga83": 0.09, "N103": 0.04}}, {"eV": 1.76, "spin": "down", "filling": 0.0, "share_on_the_near_atoms": 0.58, "largest_shares": {"Ga123": 0.17, "Ga119": 0.17, "Ga83": 0.08, "N108": 0.08}}], "included_correction_for_periodic_images_eV": 1.4, "near_atoms_angstrom": {"N108": [-0.37, 0.22, 0.16], "N99": [-1.34, -0.64, -0.45], "N101": [-0.12, 1.49, -0.45], "N143": [-0.14, 0.09, 1.56], "Ga147": [1.59, -0.91, 2.49], "Ga113": [1.58, 2.67, 0.05], "Ga116": [-1.52, -2.72, 0.06], "Ga92": [-1.53, -0.88, -2.6], "Ga85": [-0.01, 1.77, -2.6], "Ga156": [-1.67, -0.91, 2.57], "Ga149": [-0.05, 1.91, 2.57], "Ga120": [-3.22, 0.08, 0.04], "Ga121": [-1.69, 2.76, 0.04], "N79": [0.03, -0.01, -3.26], "Ga119": [3.55, 0.18, 0.11], "Ga123": [1.62, -3.16, 0.11], "Ga83": [1.64, -0.94, -3.15], "N135": [3.17, 0.01, 1.93], "N139": [1.58, -2.76, 1.93], "N109": [3.17, 1.83, -0.66], "N112": [0.01, -3.68, -0.65], "N68": [-1.56, -2.72, -3.17], "N72": [-3.13, 0.0, -3.19], "N75": [1.62, -2.8, -3.24], "N71": [3.24, 0.0, -3.24], "N107": [4.81, -0.95, -0.66], "N103": [3.21, -3.71, -0.66]}}, "change of HSE06's formation energy in a cell of twice the area, eV": 0.1, "higher_forms_without_the_electronic_search": {"HSE06": [{"eV_higher": 0.07, "net_spin_moment_mu_B": 1, "new_bonds_angstrom": {"N99–N108": 1.38, "N99–N143": 1.26}, "broken_bonds_angstrom": {"Ga83–N99": 3.81, "N99–Ga119": 3.82, "N99–Ga123": 3.08, "N143–Ga149": 2.87}}], "r²SCAN": [{"eV_higher": 0.04, "net_spin_moment_mu_B": 1, "new_bonds_angstrom": {"N101–N108": 1.39, "N108–N143": 1.28}, "broken_bonds_angstrom": {"Ga92–N108": 3.76, "N108–Ga116": 3.76, "N108–Ga120": 3.07, "N143–Ga147": 2.79}}, {"eV_higher": 0.08, "net_spin_moment_mu_B": 1, "new_bonds_angstrom": {"N99–N108": 1.45, "N101–N108": 1.45, "N108–N143": 1.45}, "broken_bonds_angstrom": {"Ga92–N108": 3.98, "N108–Ga116": 3.88, "N108–Ga120": 3.87}}]}}, {"charge": "+3", "formation_energy_eV": {"HSE06": 5.26, "HISS": 4.8, "r²SCAN": 7.06}, "in_HSE06": {"net_spin_moment_mu_B": 0, "atoms": [{"atom": "N101", "bonds_angstrom": {"Ga113": 1.849, "Ga121": 1.862, "Ga85": 1.874}, "bond_angles_degrees": [110.6, 111.1, 113.4], "iao_charge": -0.93, "iao_charge_in_the_clean_stack": -0.85}, {"atom": "N108", "bonds_angstrom": {"N99": 1.389, "Ga116": 2.051, "Ga120": 2.054, "Ga92": 2.146}, "bond_angles_degrees": [98.2, 101.3, 102.8, 107.7, 120.3, 124.1], "iao_charge": -0.51, "iao_charge_in_the_clean_stack": -0.85}, {"atom": "N99", "bonds_angstrom": {"N143": 1.264, "N108": 1.389}, "bond_angles_degrees": [120.4], "iao_charge": 0.1, "iao_charge_in_the_clean_stack": -0.85}, {"atom": "N143", "bonds_angstrom": {"N99": 1.264, "Ga156": 2.018, "Ga147": 2.095}, "bond_angles_degrees": [109.3, 117.1, 119.1], "iao_charge": -0.36, "iao_charge_in_the_clean_stack": -0.85}, {"atom": "Ga83", "bonds_angstrom": {"N79": 1.859, "N71": 1.869, "N75": 1.874}, "bond_angles_degrees": [119.2, 119.3, 119.4], "iao_charge": 0.9, "iao_charge_in_the_clean_stack": 0.85}, {"atom": "Ga119", "bonds_angstrom": {"N109": 1.853, "N107": 1.868, "N135": 1.879}, "bond_angles_degrees": [116.8, 117.4, 119.9], "iao_charge": 0.91, "iao_charge_in_the_clean_stack": 0.85}, {"atom": "Ga123", "bonds_angstrom": {"N112": 1.858, "N103": 1.867, "N139": 1.876}, "bond_angles_degrees": [116.0, 117.0, 119.4], "iao_charge": 0.89, "iao_charge_in_the_clean_stack": 0.85}, {"atom": "Ga149", "bonds_angstrom": {"N137": 1.864, "N129": 1.875, "N165": 1.887}, "bond_angles_degrees": [115.1, 116.7, 119.0], "iao_charge": 0.91, "iao_charge_in_the_clean_stack": 0.85}], "distances_across_the_defect_angstrom": {"N99–N143": 1.26, "N108–N99": 1.39, "N108–N143": 2.3, "N101–N99": 2.77, "N101–N108": 3.18, "N101–N143": 3.24}, "new_bonds_angstrom": {"N99–N108": 1.39, "N99–N143": 1.26}, "broken_bonds_angstrom": {"Ga83–N99": 3.78, "N99–Ga119": 3.81, "N99–Ga123": 3.03, "N143–Ga149": 2.88}, "largest_move_of_a_host_atom_angstrom": {"within 5 Å": 2.0, "beyond": 0.11}, "localised_orbitals": [{"eV": -0.41, "spin": "both", "filling": 1.0, "share_on_the_near_atoms": 0.71, "largest_shares": {"N101": 0.55}}, {"eV": 1.92, "spin": "both", "filling": 0.0, "share_on_the_near_atoms": 0.76, "largest_shares": {"N99": 0.27, "N143": 0.17, "Ga123": 0.07, "N108": 0.06}}, {"eV": 2.26, "spin": "both", "filling": 0.0, "share_on_the_near_atoms": 0.62, "largest_shares": {"Ga119": 0.17, "N99": 0.12, "Ga123": 0.1, "Ga83": 0.08}}], "included_correction_for_periodic_images_eV": 0.75, "near_atoms_angstrom": {"N99": [-0.2, -0.66, 0.23], "N143": [-0.17, -0.46, 1.48], "N108": [-1.4, -0.89, -0.42], "N101": [0.01, 1.94, -0.68], "Ga92": [-1.5, -0.9, -2.56], "Ga147": [1.59, -0.97, 2.49], "Ga121": [-1.55, 2.73, -0.04], "Ga113": [1.55, 2.74, -0.04], "Ga120": [-3.17, 0.05, 0.06], "Ga85": [0.02, 1.89, -2.55], "N79": [0.02, 0.04, -3.24], "Ga156": [-1.76, -1.01, 2.6], "Ga116": [-1.61, -2.88, 0.05], "Ga149": [-0.02, 2.15, 2.67], "Ga123": [1.57, -3.11, 0.1], "Ga119": [3.51, 0.21, 0.08], "Ga83": [1.62, -0.9, -3.08], "N135": [3.15, 0.0, 1.92], "N129": [1.59, 2.76, 1.93], "N137": [-1.63, 2.75, 1.94], "N112": [-0.02, -3.71, -0.65], "N109": [3.2, 1.88, -0.66], "N139": [1.58, -2.82, 1.95], "N75": [1.61, -2.77, -3.23], "N71": [3.24, 0.02, -3.24], "N103": [3.2, -3.65, -0.65], "N165": [0.01, 1.86, 4.53], "N107": [4.8, -0.92, -0.66]}}, "change of HSE06's formation energy in a cell of twice the area, eV": 0.15, "higher_forms_without_the_electronic_search": {"r²SCAN": [{"eV_higher": 0.07, "net_spin_moment_mu_B": 0, "new_bonds_angstrom": {"N99–N101": 1.55, "N99–N108": 1.55, "N99–N143": 1.59}, "broken_bonds_angstrom": {"Ga83–N99": 3.7, "N99–Ga119": 3.62, "N99–Ga123": 3.62}}, {"eV_higher": 0.31, "net_spin_moment_mu_B": 0, "new_bonds_angstrom": {"N99–N143": 1.2}, "broken_bonds_angstrom": {"Ga83–N99": 3.89, "N99–Ga119": 3.41, "N99–Ga123": 3.37}}, {"eV_higher": 2.23, "net_spin_moment_mu_B": 0}]}}, {"charge": "+2", "formation_energy_eV": {"HSE06": 6.19, "HISS": 6.37, "r²SCAN": 7.44}, "in_HSE06": {"net_spin_moment_mu_B": 1, "atoms": [{"atom": "N101", "bonds_angstrom": {"N108": 1.432, "Ga113": 2.059, "Ga121": 2.142, "Ga85": 2.151}, "bond_angles_degrees": [96.2, 102.5, 102.8, 108.3, 121.8, 122.3], "iao_charge": -0.54, "iao_charge_in_the_clean_stack": -0.85}, {"atom": "N108", "bonds_angstrom": {"N143": 1.423, "N99": 1.432, "N101": 1.432}, "bond_angles_degrees": [118.0, 118.3, 118.5], "iao_charge": 0.27, "iao_charge_in_the_clean_stack": -0.85}, {"atom": "N99", "bonds_angstrom": {"N108": 1.432, "Ga119": 2.057, "Ga123": 2.156, "Ga83": 2.156}, "bond_angles_degrees": [96.1, 102.5, 103.3, 107.6, 122.1, 122.3], "iao_charge": -0.54, "iao_charge_in_the_clean_stack": -0.85}, {"atom": "N143", "bonds_angstrom": {"N108": 1.423, "Ga147": 2.054, "Ga149": 2.058, "Ga156": 2.271}, "bond_angles_degrees": [98.5, 98.8, 104.2, 113.2, 113.5, 125.6], "iao_charge": -0.53, "iao_charge_in_the_clean_stack": -0.85}, {"atom": "Ga92", "bonds_angstrom": {"N72": 1.928, "N68": 1.928, "N79": 1.947}, "bond_angles_degrees": [107.7, 107.9, 111.3], "iao_charge": 0.69, "iao_charge_in_the_clean_stack": 0.85}, {"atom": "Ga116", "bonds_angstrom": {"N104": 1.939, "N112": 1.955, "N132": 1.965}, "bond_angles_degrees": [103.3, 108.5, 108.8], "iao_charge": 0.65, "iao_charge_in_the_clean_stack": 0.85}, {"atom": "Ga120", "bonds_angstrom": {"N100": 1.942, "N110": 1.953, "N136": 1.969}, "bond_angles_degrees": [103.3, 108.8, 109.5], "iao_charge": 0.65, "iao_charge_in_the_clean_stack": 0.85}], "distances_across_the_defect_angstrom": {"N108–N143": 1.42, "N108–N99": 1.43, "N101–N108": 1.43, "N99–N143": 2.45, "N101–N143": 2.45, "N101–N99": 2.46}, "new_bonds_angstrom": {"N99–N108": 1.43, "N101–N108": 1.43, "N108–N143": 1.42}, "broken_bonds_angstrom": {"Ga92–N108": 3.64, "N108–Ga116": 3.61, "N108–Ga120": 3.59}, "largest_move_of_a_host_atom_angstrom": {"within 5 Å": 2.45, "beyond": 0.06}, "hirshfeld_spins": {"N108": 0.42, "N143": 0.11, "N99": 0.1, "N101": 0.1}, "hyperfine_couplings_MHz": [{"atom": "N108", "isotope": "N-14", "isotropic": 66.3, "principal_values": [35.4, 35.4, 128.3]}, {"atom": "Ga113", "isotope": "Ga-69", "isotropic": 82.3, "principal_values": [69.7, 70.7, 106.4]}, {"atom": "Ga119", "isotope": "Ga-69", "isotropic": 76.5, "principal_values": [64.1, 65.2, 100.2]}, {"atom": "N143", "isotope": "N-14", "isotropic": 6.1, "principal_values": [-0.4, 0.2, 18.5]}], "localised_orbitals": [{"eV": -0.46, "spin": "up", "filling": 1.0, "share_on_the_near_atoms": 0.5, "largest_shares": {"Ga120": 0.09, "Ga116": 0.08, "N108": 0.07, "Ga92": 0.07}}, {"eV": -0.34, "spin": "down", "filling": 1.0, "share_on_the_near_atoms": 0.46, "largest_shares": {"Ga116": 0.14, "Ga120": 0.14, "Ga92": 0.11, "N104": 0.05}}, {"eV": -0.09, "spin": "up", "filling": 1.0, "share_on_the_near_atoms": 0.61, "largest_shares": {"N108": 0.17, "N143": 0.08, "N99": 0.07, "N101": 0.07}}, {"eV": 1.85, "spin": "down", "filling": 0.0, "share_on_the_near_atoms": 0.81, "largest_shares": {"N108": 0.36, "N143": 0.1, "N101": 0.09, "N99": 0.09}}], "included_correction_for_periodic_images_eV": 0.37, "near_atoms_angstrom": {"N108": [0.41, 0.24, 0.17], "N99": [1.37, -0.62, -0.44], "N143": [0.18, 0.11, 1.56], "N101": [0.15, 1.51, -0.45], "Ga121": [-1.59, 2.66, 0.04], "Ga123": [1.5, -2.72, 0.04], "Ga83": [1.51, -0.88, -2.58], "Ga85": [0.0, 1.75, -2.58], "Ga156": [-1.61, -0.93, 2.51], "Ga120": [-3.15, -0.12, -0.09], "Ga116": [-1.68, -2.69, -0.09], "Ga147": [1.68, -0.9, 2.54], "N79": [-0.1, -0.05, -3.18], "Ga149": [0.06, 1.91, 2.55], "Ga92": [-1.69, -0.98, -2.55], "Ga119": [3.24, 0.09, 0.04], "Ga113": [1.69, 2.79, 0.04], "N110": [-3.14, 1.75, -0.65], "N136": [-3.14, 0.0, 1.88], "N132": [-1.58, -2.73, 1.88], "N112": [-0.06, -3.63, -0.64], "N68": [-1.63, -2.78, -3.22], "N72": [-3.23, -0.03, -3.22], "N100": [-4.81, -0.95, -0.66], "N104": [-3.21, -3.72, -0.66]}}, "change of HSE06's formation energy in a cell of twice the area, eV": 0.03, "higher_forms_without_the_electronic_search": {"HSE06": [{"eV_higher": 0.12, "net_spin_moment_mu_B": 1, "new_bonds_angstrom": {"N99–N108": 1.44, "N99–N143": 1.43}, "broken_bonds_angstrom": {"Ga83–N99": 3.79, "N99–Ga119": 3.71, "N99–Ga123": 2.97}}], "r²SCAN": [{"eV_higher": 0.08, "net_spin_moment_mu_B": 1, "new_bonds_angstrom": {"N99–N108": 1.46, "N99–N143": 1.45}, "broken_bonds_angstrom": {"Ga83–N99": 3.74, "N99–Ga119": 3.67, "N99–Ga123": 2.97}}, {"eV_higher": 0.14, "net_spin_moment_mu_B": 1, "new_bonds_angstrom": {"N99–N101": 1.54, "N99–N108": 1.54, "N99–N143": 1.57}, "broken_bonds_angstrom": {"Ga83–N99": 3.5, "N99–Ga119": 3.44, "N99–Ga123": 3.45}}, {"eV_higher": 0.31, "net_spin_moment_mu_B": 1, "new_bonds_angstrom": {"N108–N143": 1.21}, "broken_bonds_angstrom": {"Ga92–N108": 3.72, "N108–Ga116": 3.21, "N108–Ga120": 3.2}}]}}, {"charge": "+1", "formation_energy_eV": {"HSE06": 7.14, "HISS": 6.69, "r²SCAN": 7.39}, "in_HSE06": {"net_spin_moment_mu_B": 0, "atoms": [{"atom": "N101", "bonds_angstrom": {"Ga113": 1.934, "Ga121": 1.935, "Ga85": 1.951}, "bond_angles_degrees": [115.1, 115.1, 116.4], "iao_charge": -0.58, "iao_charge_in_the_clean_stack": -0.85}, {"atom": "N108", "bonds_angstrom": {"Ga116": 1.934, "Ga120": 1.934, "Ga92": 1.95}, "bond_angles_degrees": [115.1, 115.1, 116.3], "iao_charge": -0.58, "iao_charge_in_the_clean_stack": -0.85}, {"atom": "N99", "bonds_angstrom": {"Ga119": 1.935, "Ga123": 1.936, "Ga83": 1.951}, "bond_angles_degrees": [115.1, 115.1, 116.3], "iao_charge": -0.58, "iao_charge_in_the_clean_stack": -0.85}, {"atom": "N143", "bonds_angstrom": {"Ga147": 1.939, "Ga156": 1.939, "Ga149": 1.939}, "bond_angles_degrees": [115.9, 115.9, 116.2], "iao_charge": -0.58, "iao_charge_in_the_clean_stack": -0.85}], "distances_across_the_defect_angstrom": {"N101–N143": 3.6, "N108–N143": 3.6, "N108–N99": 3.6, "N101–N99": 3.6, "N101–N108": 3.6, "N99–N143": 3.6}, "largest_move_of_a_host_atom_angstrom": {"within 5 Å": 0.26, "beyond": 0.03}, "hirshfeld_spins": {"N101": 0.76, "N108": 0.76, "N99": -0.76, "N143": -0.75}, "localised_orbitals": [{"eV": 1.29, "spin": "up", "filling": 0.0, "share_on_the_near_atoms": 0.8, "largest_shares": {"N143": 0.39, "N99": 0.3}}, {"eV": 1.32, "spin": "down", "filling": 0.0, "share_on_the_near_atoms": 0.82, "largest_shares": {"N101": 0.35, "N108": 0.34}}, {"eV": 1.76, "spin": "up", "filling": 0.0, "share_on_the_near_atoms": 0.82, "largest_shares": {"N99": 0.41, "N143": 0.31}}], "included_correction_for_periodic_images_eV": 0.1, "near_atoms_angstrom": {"N101": [0.0, 2.08, -0.72], "N108": [-1.8, -1.04, -0.72], "N99": [1.8, -1.04, -0.72], "N143": [0.0, 0.0, 2.22], "Ga147": [1.64, -0.95, 2.6], "Ga121": [-1.64, 2.77, 0.02], "Ga120": [-3.22, 0.03, 0.02], "N79": [0.0, 0.0, -3.22], "Ga113": [1.65, 2.78, 0.02], "Ga119": [3.23, 0.03, 0.02], "Ga85": [0.0, 1.84, -2.66], "Ga92": [-1.59, -0.92, -2.66], "Ga116": [-1.59, -2.82, 0.02], "Ga149": [0.0, 1.9, 2.62], "Ga123": [1.59, -2.82, 0.02], "Ga156": [-1.64, -0.95, 2.62], "Ga83": [1.6, -0.92, -2.66]}}, "change of HSE06's formation energy in a cell of twice the area, eV": 0.0, "higher_forms_without_the_electronic_search": {"HSE06": [{"eV_higher": 0.06, "net_spin_moment_mu_B": 4}], "r²SCAN": [{"eV_higher": 0.08, "net_spin_moment_mu_B": 4}, {"eV_higher": 0.52, "net_spin_moment_mu_B": 0, "new_bonds_angstrom": {"N99–N108": 1.55, "N101–N108": 1.55, "N108–N143": 1.59}, "broken_bonds_angstrom": {"Ga92–N108": 3.36, "N108–Ga116": 3.35, "N108–Ga120": 3.32}}, {"eV_higher": 0.55, "net_spin_moment_mu_B": 0, "new_bonds_angstrom": {"N101–N108": 1.4, "N108–N143": 1.4}, "broken_bonds_angstrom": {"Ga92–N108": 3.44, "N108–Ga116": 3.4, "N108–Ga120": 3.08}}, {"eV_higher": 0.65, "net_spin_moment_mu_B": 0, "new_bonds_angstrom": {"N108–N143": 1.2}, "broken_bonds_angstrom": {"Ga92–N108": 3.57, "N108–Ga116": 3.13, "N108–Ga120": 3.12, "N143–Ga156": 2.37}}, {"eV_higher": 0.92, "net_spin_moment_mu_B": 2, "new_bonds_angstrom": {"N99–N108": 1.43, "N101–N108": 1.43}, "broken_bonds_angstrom": {"Ga92–N108": 3.42, "N108–Ga116": 3.59, "N108–Ga120": 3.57}}, {"eV_higher": 1.31, "net_spin_moment_mu_B": 0}, {"eV_higher": 2.3, "net_spin_moment_mu_B": 0, "new_bonds_angstrom": {"N100–N108": 1.68}, "broken_bonds_angstrom": {"N100–Ga128": 2.99}}]}}, {"charge": "0", "formation_energy_eV": {"HSE06": 7.85, "HISS": 8.01, "r²SCAN": 7.44}, "in_HSE06": {"net_spin_moment_mu_B": 3, "atoms": [{"atom": "N101", "bonds_angstrom": {"Ga121": 1.922, "Ga113": 1.922, "Ga85": 1.934}, "bond_angles_degrees": [114.9, 115.0, 115.8], "iao_charge": -0.61, "iao_charge_in_the_clean_stack": -0.85}, {"atom": "N108", "bonds_angstrom": {"Ga120": 1.922, "Ga116": 1.923, "Ga92": 1.934}, "bond_angles_degrees": [115.0, 115.0, 115.8], "iao_charge": -0.61, "iao_charge_in_the_clean_stack": -0.85}, {"atom": "N99", "bonds_angstrom": {"Ga119": 1.924, "Ga123": 1.924, "Ga83": 1.936}, "bond_angles_degrees": [115.0, 115.0, 115.9], "iao_charge": -0.61, "iao_charge_in_the_clean_stack": -0.85}, {"atom": "N143", "bonds_angstrom": {"Ga149": 1.892, "Ga147": 1.892, "Ga156": 1.892}, "bond_angles_degrees": [112.9, 112.9, 113.1], "iao_charge": -0.8, "iao_charge_in_the_clean_stack": -0.85}], "distances_across_the_defect_angstrom": {"N101–N143": 3.44, "N108–N143": 3.44, "N99–N143": 3.45, "N101–N108": 3.56, "N108–N99": 3.56, "N101–N99": 3.56}, "largest_move_of_a_host_atom_angstrom": {"within 5 Å": 0.23, "beyond": 0.02}, "hirshfeld_spins": {"N99": 0.7, "N108": 0.7, "N101": 0.7, "N143": 0.31}, "hyperfine_couplings_MHz": [{"atom": "N99", "isotope": "N-14", "isotropic": 12.4, "principal_values": [0.3, 0.3, 36.7]}, {"atom": "N108", "isotope": "N-14", "isotropic": 12.5, "principal_values": [0.4, 0.4, 36.7]}, {"atom": "N101", "isotope": "N-14", "isotropic": 12.5, "principal_values": [0.4, 0.4, 36.6]}, {"atom": "N143", "isotope": "N-14", "isotropic": 11.7, "principal_values": [6.2, 6.2, 22.7]}], "localised_orbitals": [{"eV": 0.39, "spin": "down", "filling": 1.0, "share_on_the_near_atoms": 0.75, "largest_shares": {"N143": 0.41, "N101": 0.09, "N108": 0.08, "N99": 0.08}}, {"eV": 1.66, "spin": "down", "filling": 0.0, "share_on_the_near_atoms": 0.83, "largest_shares": {"N143": 0.26, "N99": 0.16, "N108": 0.15, "N101": 0.15}}, {"eV": 2.02, "spin": "down", "filling": 0.0, "share_on_the_near_atoms": 0.83, "largest_shares": {"N101": 0.32, "N108": 0.25, "N99": 0.17}}, {"eV": 2.1, "spin": "down", "filling": 0.0, "share_on_the_near_atoms": 0.83, "largest_shares": {"N99": 0.32, "N108": 0.24, "N101": 0.17}}], "included_correction_for_periodic_images_eV": 0.0, "near_atoms_angstrom": {"N143": [0.0, 0.0, 2.06], "N101": [0.0, 2.05, -0.71], "N108": [-1.78, -1.03, -0.71], "N99": [1.78, -1.03, -0.71], "Ga147": [1.58, -0.91, 2.56], "Ga149": [0.0, 1.82, 2.58], "Ga156": [-1.58, -0.91, 2.58], "Ga85": [0.0, 1.83, -2.63], "Ga121": [-1.63, 2.76, 0.03], "Ga92": [-1.59, -0.92, -2.63], "Ga120": [-3.2, 0.03, 0.03], "Ga113": [1.63, 2.76, 0.03], "Ga83": [1.59, -0.92, -2.63], "Ga119": [3.21, 0.03, 0.03], "Ga116": [-1.58, -2.79, 0.03], "Ga123": [1.58, -2.8, 0.03], "N79": [0.0, 0.0, -3.23]}}, "change of HSE06's formation energy in a cell of twice the area, eV": 0.0, "higher_forms_without_the_electronic_search": {"HSE06": [{"eV_higher": 0.09, "net_spin_moment_mu_B": 1}], "r²SCAN": [{"eV_higher": 0.15, "net_spin_moment_mu_B": 1}]}}, {"charge": "−1", "formation_energy_eV": {"HSE06": 9.24, "HISS": 9.78, "r²SCAN": 8.39}, "in_HSE06": {"net_spin_moment_mu_B": 2, "atoms": [{"atom": "N101", "bonds_angstrom": {"Ga113": 1.922, "Ga121": 1.924, "Ga85": 1.931}, "bond_angles_degrees": [115.6, 116.3, 116.4], "iao_charge": -0.58, "iao_charge_in_the_clean_stack": -0.85}, {"atom": "N108", "bonds_angstrom": {"Ga92": 1.857, "Ga120": 1.862, "Ga116": 1.863}, "bond_angles_degrees": [112.5, 112.8, 112.9], "iao_charge": -0.9, "iao_charge_in_the_clean_stack": -0.85}, {"atom": "N99", "bonds_angstrom": {"Ga119": 1.923, "Ga123": 1.925, "Ga83": 1.932}, "bond_angles_degrees": [115.5, 116.3, 116.3], "iao_charge": -0.58, "iao_charge_in_the_clean_stack": -0.85}, {"atom": "N143", "bonds_angstrom": {"Ga147": 1.856, "Ga149": 1.856, "Ga156": 1.867}, "bond_angles_degrees": [113.2, 113.6, 114.3], "iao_charge": -0.9, "iao_charge_in_the_clean_stack": -0.85}], "distances_across_the_defect_angstrom": {"N108–N143": 3.42, "N108–N99": 3.49, "N101–N143": 3.5, "N101–N108": 3.5, "N99–N143": 3.5, "N101–N99": 3.61}, "largest_move_of_a_host_atom_angstrom": {"within 5 Å": 0.26, "beyond": 0.05}, "hirshfeld_spins": {"N101": 0.74, "N99": 0.74}, "hyperfine_couplings_MHz": [{"atom": "N101", "isotope": "N-14", "isotropic": 18.8, "principal_values": [-0.6, -0.4, 57.4]}, {"atom": "N99", "isotope": "N-14", "isotropic": 18.8, "principal_values": [-0.5, -0.4, 57.2]}, {"atom": "N108", "isotope": "N-14", "isotropic": 4.2, "principal_values": [2.3, 2.6, 7.7]}, {"atom": "N143", "isotope": "N-14", "isotropic": 3.5, "principal_values": [1.9, 2.3, 6.3]}], "localised_orbitals": [{"eV": 0.46, "spin": "down", "filling": 1.0, "share_on_the_near_atoms": 0.71, "largest_shares": {"N143": 0.29, "N108": 0.24, "N99": 0.04}}, {"eV": 0.46, "spin": "up", "filling": 1.0, "share_on_the_near_atoms": 0.69, "largest_shares": {"N143": 0.3, "N108": 0.27}}, {"eV": 0.85, "spin": "up", "filling": 1.0, "share_on_the_near_atoms": 0.75, "largest_shares": {"N108": 0.34, "N143": 0.32}}, {"eV": 1.09, "spin": "down", "filling": 1.0, "share_on_the_near_atoms": 0.78, "largest_shares": {"N108": 0.36, "N143": 0.32}}, {"eV": 2.23, "spin": "down", "filling": 0.0, "share_on_the_near_atoms": 0.83, "largest_shares": {"N99": 0.32, "N101": 0.31, "N108": 0.05}}, {"eV": 2.53, "spin": "down", "filling": 0.0, "share_on_the_near_atoms": 0.83, "largest_shares": {"N101": 0.37, "N99": 0.36}}], "included_correction_for_periodic_images_eV": 0.08, "near_atoms_angstrom": {"N108": [-1.69, -0.98, -0.69], "N143": [0.02, 0.01, 2.1], "N101": [0.0, 2.08, -0.72], "N99": [1.8, -1.04, -0.72], "Ga156": [-1.55, -0.9, 2.55], "Ga120": [-3.13, -0.02, 0.0], "Ga116": [-1.59, -2.71, -0.01], "Ga147": [1.56, -0.9, 2.58], "Ga92": [-1.6, -0.93, -2.54], "Ga149": [0.01, 1.8, 2.59], "Ga121": [-1.64, 2.75, 0.03], "Ga85": [-0.01, 1.82, -2.64], "Ga83": [1.57, -0.92, -2.63], "Ga123": [1.56, -2.8, 0.03], "Ga119": [3.21, 0.03, 0.04], "Ga113": [1.63, 2.77, 0.04], "N79": [-0.01, -0.01, -3.24]}}, "change of HSE06's formation energy in a cell of twice the area, eV": 0.03, "higher_forms_without_the_electronic_search": {"r²SCAN": [{"eV_higher": 0.63, "net_spin_moment_mu_B": 0}, {"eV_higher": 2.15, "net_spin_moment_mu_B": 0, "new_bonds_angstrom": {"N100–N108": 1.69}, "broken_bonds_angstrom": {"N100–Ga128": 2.96}}, {"eV_higher": 2.35, "net_spin_moment_mu_B": 0, "new_bonds_angstrom": {"N99–Ga147": 2.06, "N143–N163": 1.69}, "broken_bonds_angstrom": {"Ga147–N163": 2.71}}]}}, {"charge": "−2", "formation_energy_eV": {"HSE06": 11.06, "HISS": 12.06, "r²SCAN": 9.73}, "in_HSE06": {"net_spin_moment_mu_B": 1, "atoms": [{"atom": "N101", "bonds_angstrom": {"Ga113": 1.846, "Ga85": 1.851, "Ga121": 1.854}, "bond_angles_degrees": [112.8, 114.0, 114.3], "iao_charge": -0.91, "iao_charge_in_the_clean_stack": -0.85}, {"atom": "N108", "bonds_angstrom": {"Ga116": 1.847, "Ga92": 1.851, "Ga120": 1.852}, "bond_angles_degrees": [113.0, 114.2, 114.3], "iao_charge": -0.91, "iao_charge_in_the_clean_stack": -0.85}, {"atom": "N99", "bonds_angstrom": {"Ga119": 1.92, "Ga123": 1.922, "Ga83": 1.929}, "bond_angles_degrees": [115.9, 116.1, 117.2], "iao_charge": -0.57, "iao_charge_in_the_clean_stack": -0.85}, {"atom": "N143", "bonds_angstrom": {"Ga147": 1.841, "Ga149": 1.849, "Ga156": 1.849}, "bond_angles_degrees": [115.5, 115.6, 115.7], "iao_charge": -0.92, "iao_charge_in_the_clean_stack": -0.85}], "distances_across_the_defect_angstrom": {"N101–N108": 3.46, "N101–N143": 3.49, "N108–N143": 3.49, "N101–N99": 3.52, "N108–N99": 3.53, "N99–N143": 3.56}, "largest_move_of_a_host_atom_angstrom": {"within 5 Å": 0.26, "beyond": 0.08}, "hirshfeld_spins": {"N99": 0.74}, "hyperfine_couplings_MHz": [{"atom": "N99", "isotope": "N-14", "isotropic": 38.3, "principal_values": [-0.6, -0.5, 116.0]}, {"atom": "Ga119", "isotope": "Ga-69", "isotropic": -108.0, "principal_values": [-109.3, -109.1, -105.6]}, {"atom": "Ga83", "isotope": "Ga-69", "isotropic": -101.0, "principal_values": [-106.3, -102.6, -94.1]}, {"atom": "Ga123", "isotope": "Ga-69", "isotropic": -104.8, "principal_values": [-106.0, -105.9, -102.3]}], "localised_orbitals": [{"eV": 1.33, "spin": "up", "filling": 1.0, "share_on_the_near_atoms": 0.77, "largest_shares": {"N143": 0.41, "N108": 0.15, "N101": 0.12}}, {"eV": 1.39, "spin": "up", "filling": 1.0, "share_on_the_near_atoms": 0.78, "largest_shares": {"N101": 0.34, "N108": 0.32}}, {"eV": 1.4, "spin": "down", "filling": 1.0, "share_on_the_near_atoms": 0.77, "largest_shares": {"N143": 0.42, "N108": 0.14, "N101": 0.12}}, {"eV": 1.47, "spin": "down", "filling": 1.0, "share_on_the_near_atoms": 0.79, "largest_shares": {"N101": 0.34, "N108": 0.33}}, {"eV": 2.78, "spin": "down", "filling": 0.0, "share_on_the_near_atoms": 0.83, "largest_shares": {"N99": 0.68}}], "included_correction_for_periodic_images_eV": 0.36, "near_atoms_angstrom": {"N101": [0.02, 1.98, -0.69], "N108": [-1.72, -1.01, -0.69], "N143": [0.01, -0.01, 2.17], "N99": [1.81, -1.05, -0.72], "Ga121": [-1.55, 2.71, -0.01], "Ga120": [-3.12, -0.02, -0.01], "Ga85": [0.0, 1.84, -2.53], "Ga156": [-1.56, -0.91, 2.56], "Ga149": [0.01, 1.8, 2.56], "Ga92": [-1.59, -0.92, -2.53], "Ga147": [1.57, -0.91, 2.58], "Ga113": [1.55, 2.74, 0.0], "Ga116": [-1.6, -2.72, -0.01], "Ga83": [1.56, -0.91, -2.63], "Ga119": [3.2, 0.05, 0.04], "Ga123": [1.56, -2.8, 0.03], "N79": [-0.01, 0.0, -3.24]}}, "change of HSE06's formation energy in a cell of twice the area, eV": 0.04}, {"charge": "−3", "formation_energy_eV": {"HSE06": 13.27, "HISS": 14.76, "r²SCAN": 11.47}, "in_HSE06": {"net_spin_moment_mu_B": 0, "atoms": [{"atom": "N101", "bonds_angstrom": {"Ga121": 1.841, "Ga113": 1.841, "Ga85": 1.846}, "bond_angles_degrees": [114.0, 114.1, 115.4], "iao_charge": -0.91, "iao_charge_in_the_clean_stack": -0.85}, {"atom": "N108", "bonds_angstrom": {"Ga120": 1.84, "Ga116": 1.842, "Ga92": 1.846}, "bond_angles_degrees": [114.0, 114.0, 115.7], "iao_charge": -0.91, "iao_charge_in_the_clean_stack": -0.85}, {"atom": "N99", "bonds_angstrom": {"Ga119": 1.841, "Ga123": 1.843, "Ga83": 1.847}, "bond_angles_degrees": [114.0, 114.0, 115.7], "iao_charge": -0.91, "iao_charge_in_the_clean_stack": -0.85}, {"atom": "N143", "bonds_angstrom": {"Ga156": 1.838, "Ga149": 1.838, "Ga147": 1.839}, "bond_angles_degrees": [117.3, 117.5, 117.9], "iao_charge": -0.92, "iao_charge_in_the_clean_stack": -0.85}], "distances_across_the_defect_angstrom": {"N108–N99": 3.49, "N101–N108": 3.49, "N101–N99": 3.5, "N101–N143": 3.57, "N108–N143": 3.57, "N99–N143": 3.58}, "largest_move_of_a_host_atom_angstrom": {"within 5 Å": 0.31, "beyond": 0.12}, "localised_orbitals": [{"eV": 0.99, "spin": "both", "filling": 1.0, "share_on_the_near_atoms": 0.71, "largest_shares": {"N143": 0.18, "N99": 0.15, "N108": 0.14, "N101": 0.14}}, {"eV": 1.66, "spin": "both", "filling": 1.0, "share_on_the_near_atoms": 0.77, "largest_shares": {"N143": 0.46, "N99": 0.1, "N108": 0.09}}, {"eV": 1.8, "spin": "both", "filling": 1.0, "share_on_the_near_atoms": 0.79, "largest_shares": {"N101": 0.32, "N108": 0.23, "N99": 0.13}}, {"eV": 1.89, "spin": "both", "filling": 1.0, "share_on_the_near_atoms": 0.78, "largest_shares": {"N99": 0.29, "N108": 0.22, "N101": 0.16}}], "included_correction_for_periodic_images_eV": 0.82, "near_atoms_angstrom": {"N101": [0.0, 2.01, -0.69], "N108": [-1.74, -1.01, -0.69], "N99": [1.75, -1.01, -0.69], "N143": [-0.01, 0.0, 2.26], "Ga85": [0.0, 1.82, -2.53], "Ga83": [1.58, -0.92, -2.52], "Ga92": [-1.58, -0.92, -2.52], "Ga147": [1.57, -0.91, 2.55], "Ga120": [-3.13, -0.02, -0.01], "Ga119": [3.14, -0.02, -0.01], "Ga149": [0.0, 1.81, 2.56], "Ga156": [-1.57, -0.91, 2.56], "Ga121": [-1.56, 2.72, -0.01], "Ga113": [1.56, 2.73, -0.01], "Ga116": [-1.58, -2.72, -0.01], "Ga123": [1.58, -2.72, -0.01], "N79": [0.0, 0.0, -3.24]}}, "change of HSE06's formation energy in a cell of twice the area, eV": 0.04}], "to_add_to_HSE06's_formation_energies_eV": {"with Ga from GaN that is in equilibrium with the element N": -1.12}, "agreement_of_the_functionals": {"formation_energies_of_one_sign": "8 of 8"}, "run_times": ["r²SCAN relaxation in our DFT code, 33 runs (319 to 320 atoms): 90 to 859 s each on 16 vCPUs (AMD EPYC, AMD EPYC 9755, Intel Xeon, Intel Xeon 6975P-C, Intel Xeon Platinum 8488C).", "search of the defect's forms with the learned potential PET-MAD, 2 runs (319 atoms): 397 to 522 s each on 16 vCPUs (AMD EPYC).", "r²SCAN single point with a search for lower states in our DFT code, 9 runs (319 to 320 atoms): 120 to 896 s each on 32 vCPUs (AMD EPYC, Intel Xeon).", "r²SCAN rough single points on the proposed forms in our DFT code, 4 runs (319 atoms): 228 to 641 s each on 16 vCPUs (Intel Xeon).", "r²SCAN relaxation in our DFT code, 28 runs (319 atoms): 168 to 1,567 s each on 32 vCPUs (AMD EPYC, AMD EPYC 9755, Intel Xeon).", "relaxations with a learned potential, and not DFT, 16 runs (319 atoms): 8 to 21 s each on one shared H100.", "HSE06 relaxation in our DFT code, 14 runs (319 to 320 atoms): 226 to 2,581 s each on 32 vCPUs (AMD EPYC, Intel Xeon).", "HSE06 single point with a search for lower states in our DFT code (320 atoms): 52 s on one H200.", "HSE06 single point with a search for lower states in our DFT code, 21 runs (319 atoms): 55 to 440 s each on one H100.", "HISS single point with a search for lower states in our DFT code, 8 runs (319 atoms): 66 to 168 s each on one H100.", "HISS single point with a search for lower states in our DFT code (320 atoms): 78 s on one H200.", "TASK single point with a search for lower states in our DFT code, 8 runs (319 atoms): 15 to 51 s each on one H100.", "TASK single point with a search for lower states in our DFT code (320 atoms): 158 s on 32 vCPUs (AMD EPYC).", "HSE06 relaxation in our DFT code (640 atoms): 900 s on 60 vCPUs (AMD EPYC).", "HSE06 relaxation in our DFT code, 8 runs (639 atoms): 59 to 135 s each on one H100."]}